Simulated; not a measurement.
{"series": "Wet etching of Sn(OH)₃–OSn(OH)₃, with 4 further water molecules", "what_changes": "the etchant", "about": "These values are gathered from the members' own records, and the series may have further members that aren't given here. A pair of members is compared in the methods that have both. The methods disagree on it if two put it in opposite orders, each by more than any stated margin, and it's otherwise too close to tell if one is within that margin. Signs are counted likewise. A percentage is null where the mean size is within the margin. Agreement between methods doesn't show that they're right.", "quantities": [{"quantity": "the free-energy barrier at 25 °C, in kJ/mol, as the largest rise from the separate reactants, their complex or an intermediate", "methods_and_checks": ["Each cluster is a free molecule, whose name gives the bond that breaks after a dash, or as atoms 1 and 2 of its SMILES, and one step's rate isn't a film's etch rate. The functionals' values are def2-TZVPD single points by PySCF 2.15.1, in SMD water unless another continuum is named, on B3LYP-D4's structures, which a learned potential proposed, and with B3LYP-D4's vibrations. Any CCSD(T) is Psi4 1.11's DLPNO, with MP2's correction to the basis limit and ωB97M-V's solvation. The separate reactants are the cluster alone, and the etchant with its waters, each at 1 mol/L but for water, which is pure. Every method's barrier is along the path whose top is the lowest found by ωB97M-V, though it may start from a minimum beside that path, and every method's highest free energy is on that same path, which needn't be the lowest by the other methods. These calculations missed their check against measurements. ωB97M-V's barriers are 13 kJ/mol (17%) off on average for molecules in water, and order 49 of 53 clearly different pairs rightly, but its differences are about as far off as the measured ones are large. Against films' etch rates it's 27 kJ/mol (30%) off for Si, Ge and their compounds, and 44 (54%) too low for metals' oxides. It orders only 24 of 35 clear pairs of films rightly, and wrongly makes nitride faster than silica in dilute HF, and Ge slower than Si in H₂O₂.", "A metal starts with at most four neighbours here, fewer than it has in many solids, and so may react far more easily than its film. Its levels include its uptake of water, which is taken to be fast, so they aren't like for like with a nonmetal's. It can take up only the case's own few waters, which it shares with any second metal, so it may still have too few.", {"for": ["OH⁻", "H₃O⁺ (hydrolysis)"], "about": "Water's own path also runs in such a bath, so a barrier above water's doesn't mean that this etchant slows the step."}], "members": [{"member": "water", "note": "Hydrolysis.", "ωB97M-V": 44.2, "PBE0-D3(BJ)": 39.4, "r²SCAN-D4": 38.5, "LC-ωPBE-D3(BJ)": 43.3, "ωB97M-V in C-PCM": 48.6}, {"member": "OH⁻", "note": "Hydrolysis.", "ωB97M-V": 45.2, "PBE0-D3(BJ)": 41.5, "r²SCAN-D4": 46.8, "LC-ωPBE-D3(BJ)": 43.6, "ωB97M-V in C-PCM": 49.6}, {"member": "H₃O⁺ (hydrolysis)", "note": "Hydrolysis.", "ωB97M-V": 51.1, "PBE0-D3(BJ)": 42.6, "r²SCAN-D4": 40.4, "LC-ωPBE-D3(BJ)": 47.3, "ωB97M-V in C-PCM": 54.1}, {"member": "HF", "note": "Binding first.", "ωB97M-V": 56.2, "PBE0-D3(BJ)": 54.8, "r²SCAN-D4": 57.7, "LC-ωPBE-D3(BJ)": 59.9, "ωB97M-V in C-PCM": 62.8}, {"member": "F⁻", "note": "Binding first.", "ωB97M-V": 55.8, "PBE0-D3(BJ)": 49.9, "r²SCAN-D4": 56.1, "LC-ωPBE-D3(BJ)": 55.2, "ωB97M-V in C-PCM": 45.7}, {"member": "HF₂⁻", "note": "Binding first.", "ωB97M-V": 52.1, "PBE0-D3(BJ)": 49.5, "r²SCAN-D4": 55.1, "LC-ωPBE-D3(BJ)": 54.2, "ωB97M-V in C-PCM": 49.7}, {"member": "H₃PO₄", "note": "Binding first. Its record lists a doubt.", "ωB97M-V": 44.7, "PBE0-D3(BJ)": 36.9, "r²SCAN-D4": 44.0, "LC-ωPBE-D3(BJ)": 41.4, "ωB97M-V in C-PCM": 55.2}], "agreement": {"margin": 4.0, "all methods": {"on_each_member's_sign": {"agree": 7, "disagree": 0}, "on_each_pair's_order": {"agree": 4, "disagree": 6, "too_close_to_tell": 11}}, "PBE0-D3(BJ) against ωB97M-V": {"on_each_member's_sign": {"agree": 7, "disagree": 0}, "on_each_pair's_order": {"agree": 13, "disagree": 0, "too_close_to_tell": 8}, "mean_difference": -4.96, "mean_absolute_difference_as_percent_of_the_mean_size": 9.9, "mean_absolute_difference_in_changes_between_members_as_percent_of_their_mean_size": 52.1}, "r²SCAN-D4 against ωB97M-V": {"on_each_member's_sign": {"agree": 7, "disagree": 0}, "on_each_pair's_order": {"agree": 11, "disagree": 1, "too_close_to_tell": 9}, "mean_difference": -1.53, "mean_absolute_difference_as_percent_of_the_mean_size": 6.7, "mean_absolute_difference_in_changes_between_members_as_percent_of_their_mean_size": 88.9}, "LC-ωPBE-D3(BJ) against ωB97M-V": {"on_each_member's_sign": {"agree": 7, "disagree": 0}, "on_each_pair's_order": {"agree": 13, "disagree": 0, "too_close_to_tell": 8}, "mean_difference": -0.629, "mean_absolute_difference_as_percent_of_the_mean_size": 4.6, "mean_absolute_difference_in_changes_between_members_as_percent_of_their_mean_size": 52.7}, "ωB97M-V in C-PCM against ωB97M-V": {"on_each_member's_sign": {"agree": 7, "disagree": 0}, "on_each_pair's_order": {"agree": 7, "disagree": 3, "too_close_to_tell": 11}, "mean_difference": 2.34, "mean_absolute_difference_as_percent_of_the_mean_size": 11.9, "mean_absolute_difference_in_changes_between_members_as_percent_of_their_mean_size": 124.7}}}, {"quantity": "the path's highest free energy above the separate reactants at 25 °C, in kJ/mol", "methods_and_checks": ["Each cluster is a free molecule, whose name gives the bond that breaks after a dash, or as atoms 1 and 2 of its SMILES, and one step's rate isn't a film's etch rate. The functionals' values are def2-TZVPD single points by PySCF 2.15.1, in SMD water unless another continuum is named, on B3LYP-D4's structures, which a learned potential proposed, and with B3LYP-D4's vibrations. Any CCSD(T) is Psi4 1.11's DLPNO, with MP2's correction to the basis limit and ωB97M-V's solvation. The separate reactants are the cluster alone, and the etchant with its waters, each at 1 mol/L but for water, which is pure. Every method's barrier is along the path whose top is the lowest found by ωB97M-V, though it may start from a minimum beside that path, and every method's highest free energy is on that same path, which needn't be the lowest by the other methods. These calculations missed their check against measurements. ωB97M-V's barriers are 13 kJ/mol (17%) off on average for molecules in water, and order 49 of 53 clearly different pairs rightly, but its differences are about as far off as the measured ones are large. Against films' etch rates it's 27 kJ/mol (30%) off for Si, Ge and their compounds, and 44 (54%) too low for metals' oxides. It orders only 24 of 35 clear pairs of films rightly, and wrongly makes nitride faster than silica in dilute HF, and Ge slower than Si in H₂O₂.", "A metal starts with at most four neighbours here, fewer than it has in many solids, and so may react far more easily than its film. Its levels include its uptake of water, which is taken to be fast, so they aren't like for like with a nonmetal's. It can take up only the case's own few waters, which it shares with any second metal, so it may still have too few.", {"for": ["OH⁻", "H₃O⁺ (hydrolysis)"], "about": "Water's own path also runs in such a bath, so a barrier above water's doesn't mean that this etchant slows the step."}], "members": [{"member": "water", "ωB97M-V": -60.6, "PBE0-D3(BJ)": -47.4, "r²SCAN-D4": -82.4, "LC-ωPBE-D3(BJ)": -58.3, "ωB97M-V in C-PCM": -61.5}, {"member": "OH⁻", "ωB97M-V": -109.1, "PBE0-D3(BJ)": -88.6, "r²SCAN-D4": -116.1, "LC-ωPBE-D3(BJ)": -99.6, "ωB97M-V in C-PCM": -127.5}, {"member": "H₃O⁺ (hydrolysis)", "ωB97M-V": -57.8, "PBE0-D3(BJ)": -43.4, "r²SCAN-D4": -75.5, "LC-ωPBE-D3(BJ)": -54.5, "ωB97M-V in C-PCM": -57.8}, {"member": "HF", "ωB97M-V": -66.9, "PBE0-D3(BJ)": -50.1, "r²SCAN-D4": -78.2, "LC-ωPBE-D3(BJ)": -62.6, "ωB97M-V in C-PCM": -73.6}, {"member": "F⁻", "ωB97M-V": -50.4, "PBE0-D3(BJ)": -36.9, "r²SCAN-D4": -68.5, "LC-ωPBE-D3(BJ)": -42.0, "ωB97M-V in C-PCM": -75.3}, {"member": "HF₂⁻", "ωB97M-V": -67.0, "PBE0-D3(BJ)": -53.0, "r²SCAN-D4": -84.2, "LC-ωPBE-D3(BJ)": -61.8, "ωB97M-V in C-PCM": -89.0}, {"member": "H₃PO₄", "ωB97M-V": -79.7, "PBE0-D3(BJ)": -68.5, "r²SCAN-D4": -93.3, "LC-ωPBE-D3(BJ)": -79.9, "ωB97M-V in C-PCM": -76.5}], "agreement": {"margin": 4.0, "all methods": {"on_each_member's_sign": {"agree": 7, "disagree": 0}, "on_each_pair's_order": {"agree": 10, "disagree": 4, "too_close_to_tell": 7}}, "PBE0-D3(BJ) against ωB97M-V": {"on_each_member's_sign": {"agree": 7, "disagree": 0}, "on_each_pair's_order": {"agree": 18, "disagree": 0, "too_close_to_tell": 3}, "mean_difference": 14.8, "mean_absolute_difference_as_percent_of_the_mean_size": 21.1, "mean_absolute_difference_in_changes_between_members_as_percent_of_their_mean_size": 15.9}, "r²SCAN-D4 against ωB97M-V": {"on_each_member's_sign": {"agree": 7, "disagree": 0}, "on_each_pair's_order": {"agree": 16, "disagree": 1, "too_close_to_tell": 4}, "mean_difference": -15.2, "mean_absolute_difference_as_percent_of_the_mean_size": 21.7, "mean_absolute_difference_in_changes_between_members_as_percent_of_their_mean_size": 27.4}, "LC-ωPBE-D3(BJ) against ωB97M-V": {"on_each_member's_sign": {"agree": 7, "disagree": 0}, "on_each_pair's_order": {"agree": 18, "disagree": 0, "too_close_to_tell": 3}, "mean_difference": 4.69, "mean_absolute_difference_as_percent_of_the_mean_size": 6.8, "mean_absolute_difference_in_changes_between_members_as_percent_of_their_mean_size": 19.1}, "ωB97M-V in C-PCM against ωB97M-V": {"on_each_member's_sign": {"agree": 7, "disagree": 0}, "on_each_pair's_order": {"agree": 13, "disagree": 3, "too_close_to_tell": 5}, "mean_difference": -9.96, "mean_absolute_difference_as_percent_of_the_mean_size": 15.5, "mean_absolute_difference_in_changes_between_members_as_percent_of_their_mean_size": 64.4}}}, {"quantity": "the free energy of the whole reaction with the neutral reagent, between separate molecules with no explicit water at 25 °C, in kJ/mol", "methods_and_checks": ["Each cluster is a free molecule, whose name gives the bond that breaks after a dash, or as atoms 1 and 2 of its SMILES, and one step's rate isn't a film's etch rate. The functionals' values are def2-TZVPD single points by PySCF 2.15.1, in SMD water unless another continuum is named, on B3LYP-D4's structures, which a learned potential proposed, and with B3LYP-D4's vibrations. Any CCSD(T) is Psi4 1.11's DLPNO, with MP2's correction to the basis limit and ωB97M-V's solvation. The separate reactants are the cluster alone, and the etchant with its waters, each at 1 mol/L but for water, which is pure.", "Against eight measured equilibria, ωB97M-V's net reactions are 28 kJ/mol (109%) too favourable for the four in which HF replaces a borate's OH, and 6 (47%) off on average for the rest.", {"for": ["HF"], "about": "Against the NBS tables (Wagman et al., J. Phys. Chem. Ref. Data 11, Suppl. 2, 1982), ωB97M-V in SMD hydrates a lone HF 14 kJ/mol (43%) too weakly, and a water 4 kJ/mol (16%) too strongly, which by itself makes the side with HF too high."}], "members": [{"member": "water", "ωB97M-V": -12.3, "PBE0-D3(BJ)": -11.3, "r²SCAN-D4": -11.2, "LC-ωPBE-D3(BJ)": -11.4, "CCSD(T)": -8.0, "ωB97M-V in C-PCM": -9.2}, {"member": "HF", "ωB97M-V": -36.4, "PBE0-D3(BJ)": -34.4, "r²SCAN-D4": -37.4, "LC-ωPBE-D3(BJ)": -36.9, "CCSD(T)": -28.8, "ωB97M-V in C-PCM": -29.8}, {"member": "H₃PO₄", "ωB97M-V": -15.8, "PBE0-D3(BJ)": -16.9, "r²SCAN-D4": -14.6, "LC-ωPBE-D3(BJ)": -17.3, "CCSD(T)": -12.1, "ωB97M-V in C-PCM": -7.7}], "agreement": {"margin": 4.0, "all methods": {"on_each_member's_sign": {"agree": 3, "disagree": 0}, "on_each_pair's_order": {"agree": 2, "disagree": 0, "too_close_to_tell": 1}}, "PBE0-D3(BJ) against ωB97M-V": {"on_each_member's_sign": {"agree": 3, "disagree": 0}, "on_each_pair's_order": {"agree": 2, "disagree": 0, "too_close_to_tell": 1}, "mean_difference": 0.633, "mean_absolute_difference_as_percent_of_the_mean_size": 6.4, "mean_absolute_difference_in_changes_between_members_as_percent_of_their_mean_size": 12.9}, "r²SCAN-D4 against ωB97M-V": {"on_each_member's_sign": {"agree": 3, "disagree": 0}, "on_each_pair's_order": {"agree": 2, "disagree": 0, "too_close_to_tell": 1}, "mean_difference": 0.433, "mean_absolute_difference_as_percent_of_the_mean_size": 5.1, "mean_absolute_difference_in_changes_between_members_as_percent_of_their_mean_size": 9.1}, "LC-ωPBE-D3(BJ) against ωB97M-V": {"on_each_member's_sign": {"agree": 3, "disagree": 0}, "on_each_pair's_order": {"agree": 2, "disagree": 0, "too_close_to_tell": 1}, "mean_difference": -0.367, "mean_absolute_difference_as_percent_of_the_mean_size": 4.5, "mean_absolute_difference_in_changes_between_members_as_percent_of_their_mean_size": 10.0}, "CCSD(T) against ωB97M-V": {"on_each_member's_sign": {"agree": 3, "disagree": 0}, "on_each_pair's_order": {"agree": 2, "disagree": 0, "too_close_to_tell": 1}, "mean_difference": 5.2, "mean_absolute_difference_as_percent_of_the_mean_size": 24.2, "mean_absolute_difference_in_changes_between_members_as_percent_of_their_mean_size": 16.2}, "ωB97M-V in C-PCM against ωB97M-V": {"on_each_member's_sign": {"agree": 3, "disagree": 0}, "on_each_pair's_order": {"agree": 2, "disagree": 0, "too_close_to_tell": 1}, "mean_difference": 5.93, "mean_absolute_difference_as_percent_of_the_mean_size": 27.6, "mean_absolute_difference_in_changes_between_members_as_percent_of_their_mean_size": 20.7}}}]}